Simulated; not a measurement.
{"formula": "ScGe2", "space_group": "Cmcm", "property": "vacancy", "of": {"defect": "Ge vacancy", "site": ["Ge", "4c", 0, 0.7482, 0.25], "charge": 0}, "method": {"name": "r²SCAN supercell, relaxed in a fixed cell", "program": "dft", "known_error": "In 25 pure metals the vacancy's energy was 0.3 eV from the measured one on average and up to 1.1 eV off; no alloy or metallic compound was checked, and of magnetic compounds only two oxides, whose O vacancies were 0.3 and 0.9 eV too high."}, "notes": ["It is in a supercell of 54 atoms that repeats every 9.5 Å.", "An element's sites are numbered in the order in which the structure lists them."], "caution": "Some of these results are doubtful; see the notes after them.", "structure": {"cell": {"a": 3.862, "b": 15.099, "c": 3.786}, "sites": [["Sc", "4c", 0, 0.103, 0.25], ["Ge", "4c", 0, 0.4444, 0.25], ["Ge", "4c", 0, 0.7482, 0.25]], "relaxed_in": "r²SCAN", "starting_structure": "a calculated one from the Materials Project"}, "values": {"formation_energy_with_its_atom_put_in_its_element_eV": 1.05, "the_same_with_no_atom_moved_eV": 1.16, "element_as": "Ge (space group Fd-3m)", "change_of_net_moment_muB": 0.0}, "ground_state": {"method": "r²SCAN", "program": "dft", "energy_above_hull_meV_per_atom": 21, "magnetic_order": "none"}, "notes_on_the_results": {"notes": ["Of the sites that DFT relaxed, the cheapest is Ge2.", "Relaxing moves the nearest atoms: 4 Ge by 0.02 Å inwards on average; 4 Sc by 0.04 Å outwards on average.", "The final run's finer k-points raised the vacancy's energy by 0.22 eV, which is included. A learned potential (PET-OMat) gave DFT its first guesses, and found no other low minimum by pushing the atoms around this vacancy. Also relaxed: Ge1, 0.37 eV higher (its largest move is Ge's 0.26 Å). That comparison is only on the relaxation's coarser k-points.", "The crystal lies above a mixture that has elemental Ge, so Ge's chemical potential in it may be above the element's, which would raise the energy by as much.", "The remaining notes are on the crystal's structure and ground state.", "An estimate puts this formula's other structure higher. It rests on a stored DFT result in the DFT code's r²SCAN."]}, "run_times": {"this_property": ["The learned potential PET-OMat, relaxations of a supercell with a vacancy (53 atoms, 2 defect positions): 38 s on 16 vCPUs (AMD EPYC).", "r²SCAN relaxation in a fixed cell, 3 runs (16 k-points, 4 steps): from 37 s (54 atoms) to 47 s (53 atoms) on 16 vCPUs (AMD EPYC), summing to 2.0 min.", "r²SCAN single point, 7 runs (53 atoms): from 27 s (16 k-points) to 2.0 min (144 k-points) on 16 vCPUs (AMD EPYC), summing to 7.0 min.", "r²SCAN single point, 2 runs (6 atoms): 5 s (144 k-points) and 15 s (1,296 k-points) on 4 vCPUs (AMD EPYC).", "Together these used 2.6 vCPU-hours.", "Its runs, timed or not, include those on the perfect crystal, but not any shared ones behind its element's energy."]}}